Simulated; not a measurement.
{"formula": "Mg2GeSiN4", "space_group": "Pmn2_1", "property": "electric field gradients and quadrupole couplings", "method": {"name": "r²SCAN", "program": "dft", "known_error": "In our tests on 74 crystals, 83 quadrupole couplings of various elements lay typically 10% from the measured ones, and within 25% four times in five, though small ones can be far off."}, "notes": ["The gradients are for atoms at rest. Vzz is the tensor's principal value of largest size. A coupling is the size of eQVzz/h, for the isotope's tabulated quadrupole moment Q (Stone, IAEA, INDC(NDS)-0833, 2021). A site's number counts its element's sites in the structure's order.", "The remaining notes are on the crystal's structure and ground state.", "The gap in r²SCAN is typically 20 to 30% too narrow, by our tests."], "caution": "Some of these results are doubtful; see the notes after them.", "values": {"sites": {"Mg": {"Vzz_1e21_V_per_m2": -1.55, "asymmetry": 0.29, "isotope": "25Mg", "quadrupole_coupling_size_MHz": 7.45, "highest_NQR_line_MHz": 2.2}, "Ge": {"Vzz_1e21_V_per_m2": -3.62, "asymmetry": 0.66, "isotope": "73Ge", "quadrupole_coupling_size_MHz": 17.2, "highest_NQR_line_MHz": 2.76}, "Si": {"Vzz_1e21_V_per_m2": -0.99, "asymmetry": 0.83}, "N1": {"Vzz_1e21_V_per_m2": -5.01, "asymmetry": 0.9, "Vzz_axis": "along a", "isotope": "14N", "quadrupole_coupling_size_MHz": 2.48, "highest_NQR_line_MHz": 2.41}, "N2": {"Vzz_1e21_V_per_m2": -4.98, "asymmetry": 0.94, "Vzz_axis": "along a", "isotope": "14N", "quadrupole_coupling_size_MHz": 2.46, "highest_NQR_line_MHz": 2.42}, "N3": {"Vzz_1e21_V_per_m2": 5.09, "asymmetry": 0.47, "Vzz_axis": "at 49° to its shortest bond (to Si)", "isotope": "14N", "quadrupole_coupling_size_MHz": 2.52, "highest_NQR_line_MHz": 2.19}}}, "structure": {"cell": {"a": 6.137, "b": 5.701, "c": 5.083}, "sites": [["Mg", "4b", 0.2497, 0.1688, 0], ["Ge", "2a", 0, 0.3494, 0.4904], ["Si", "2a", 0, 0.657, 0.99], ["N", "2a", 0, 0.377, 0.1261], ["N", "2a", 0, 0.6393, 0.6487], ["N", "4b", 0.2395, 0.8121, 0.0858]], "relaxed_in": "r²SCAN", "starting_structure": "a calculated one from the Alexandria database"}, "ground_state": {"method": "r²SCAN", "program": "dft", "energy_above_hull_meV_per_atom": 55, "magnetic_order": "none"}, "notes_on_the_results": {"notes": ["By Löwdin's projections, N1's p orbital along the axis of Vzz holds 1.74 electrons, and the two across it 1.50 each on average; N2's p orbital along the axis of Vzz holds 1.74 electrons, and the two across it 1.50 each on average; N3's p orbital along the axis of Vzz holds 1.37 electrons, and the two across it 1.66 each on average. These counts move charge from anions to cations, so they compare only between sites with like neighbours, and to about 0.03 electron. In our tests such counts followed large changes of a gradient, but not always those of about 10%.", "Where the asymmetry is near 1, Vzz's sign and axis say little."]}, "run_times": {"this_property": ["r²SCAN single point with electric field gradients (16 atoms, 240 k-points): 17 s on 4 vCPUs (AMD EPYC).", "r²SCAN single point (16 atoms, 240 k-points): 22 s on 4 vCPUs (AMD EPYC).", "Together these used 2.6 vCPU-minutes."]}}